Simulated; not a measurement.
{"formula": "C6H5N2NaO6", "space_group": "C2", "property": "electric field gradients and quadrupole couplings", "method": {"name": "r²SCAN+rVV10", "program": "dft", "known_error": "In our tests on 74 crystals, 83 quadrupole couplings of various elements lay typically 10% from the measured ones, and within 25% four times in five, though small ones can be far off."}, "notes": ["The gradients are for atoms at rest. Vzz is the tensor's principal value of largest size. A coupling is the size of eQVzz/h, for the isotope's tabulated quadrupole moment Q (Stone, IAEA, INDC(NDS)-0833, 2021). A site's number counts its element's sites in the structure's order.", "Our tests had no ²H, and no ¹⁴N in a molecule. Where water or a CH₃, NH₃ or NH₄ group turns, a measured coupling is an average, and can be far smaller.", "The remaining notes are on the crystal's structure and ground state.", "The gap in r²SCAN+rVV10 is typically 20 to 30% too narrow, by our tests."], "caution": "Some of these results are doubtful; see the notes after them.", "values": {"sites": {"Na1": {"Vzz_1e21_V_per_m2": 1.16, "asymmetry": 0.56, "Vzz_axis": "along b", "isotope": "23Na", "quadrupole_coupling_size_MHz": 2.92, "highest_NQR_line_MHz": 1.54}, "Na2": {"Vzz_1e21_V_per_m2": 0.8, "asymmetry": 0.29, "Vzz_axis": "at 82° to its shortest bond (to O)", "isotope": "23Na", "quadrupole_coupling_size_MHz": 2.01, "highest_NQR_line_MHz": 1.02}, "C1": {"Vzz_1e21_V_per_m2": 3.46, "asymmetry": 0.5}, "C2": {"Vzz_1e21_V_per_m2": 2.85, "asymmetry": 0.53}, "C3": {"Vzz_1e21_V_per_m2": 2.38, "asymmetry": 0.41}, "C4": {"Vzz_1e21_V_per_m2": 3.44, "asymmetry": 0.16}, "C5": {"Vzz_1e21_V_per_m2": 2.64, "asymmetry": 0.74}, "C6": {"Vzz_1e21_V_per_m2": 3.54, "asymmetry": 0.36}, "O1": {"Vzz_1e21_V_per_m2": -14.1, "asymmetry": 0.82, "isotope": "17O", "quadrupole_coupling_size_MHz": 8.73, "highest_NQR_line_MHz": 2.38}, "O2": {"Vzz_1e21_V_per_m2": -15.0, "asymmetry": 0.77, "isotope": "17O", "quadrupole_coupling_size_MHz": 9.26, "highest_NQR_line_MHz": 2.54}, "O3": {"Vzz_1e21_V_per_m2": -22.2, "asymmetry": 0.71, "isotope": "17O", "quadrupole_coupling_size_MHz": 13.7, "highest_NQR_line_MHz": 3.81}, "O4": {"Vzz_1e21_V_per_m2": -14.7, "asymmetry": 0.56, "isotope": "17O", "quadrupole_coupling_size_MHz": 9.13, "highest_NQR_line_MHz": 2.6}, "O5": {"Vzz_1e21_V_per_m2": -21.3, "asymmetry": 0.8, "isotope": "17O", "quadrupole_coupling_size_MHz": 13.2, "highest_NQR_line_MHz": 3.6}, "O6": {"Vzz_1e21_V_per_m2": -21.1, "asymmetry": 0.8, "isotope": "17O", "quadrupole_coupling_size_MHz": 13.0, "highest_NQR_line_MHz": 3.56}, "O7": {"Vzz_1e21_V_per_m2": -21.2, "asymmetry": 0.84, "isotope": "17O", "quadrupole_coupling_size_MHz": 13.1, "highest_NQR_line_MHz": 3.56}, "N1": {"Vzz_1e21_V_per_m2": -2.22, "asymmetry": 0.43, "isotope": "14N", "quadrupole_coupling_size_MHz": 1.1, "highest_NQR_line_MHz": 0.941}, "N2": {"Vzz_1e21_V_per_m2": -2.26, "asymmetry": 0.39, "isotope": "14N", "quadrupole_coupling_size_MHz": 1.12, "highest_NQR_line_MHz": 0.947}, "H1": {"Vzz_1e21_V_per_m2": 3.96, "asymmetry": 0.12, "isotope": "2H", "quadrupole_coupling_size_MHz": 0.273, "highest_NQR_line_MHz": 0.214}, "H2": {"Vzz_1e21_V_per_m2": 3.86, "asymmetry": 0.11, "isotope": "2H", "quadrupole_coupling_size_MHz": 0.267, "highest_NQR_line_MHz": 0.207}, "H3": {"Vzz_1e21_V_per_m2": 2.84, "asymmetry": 0.08, "isotope": "2H", "quadrupole_coupling_size_MHz": 0.196, "highest_NQR_line_MHz": 0.151}, "H4": {"Vzz_1e21_V_per_m2": 2.77, "asymmetry": 0.04, "isotope": "2H", "quadrupole_coupling_size_MHz": 0.191, "highest_NQR_line_MHz": 0.146}, "H5": {"Vzz_1e21_V_per_m2": 2.82, "asymmetry": 0.03, "isotope": "2H", "quadrupole_coupling_size_MHz": 0.195, "highest_NQR_line_MHz": 0.148}}}, "structure": {"cell": {"a": 19.81, "b": 11.339, "c": 3.466, "beta": 94.36}, "sites": [["Na", "2a", 0, -0.0006, 0], ["Na", "2a", 0, 0.4106, 0], ["C", "4c", 0.137, 0.011, 0.6155], ["C", "4c", 0.1598, 0.8918, 0.5487], ["C", "4c", 0.1883, 0.087, 0.7947], ["C", "4c", 0.2265, 0.8572, 0.6204], ["C", "4c", 0.2264, 0.4386, 0.2339], ["C", "4c", 0.2458, 0.5533, 0.1346], ["O", "2b", 0, 0.2633, 0.5], ["O", "2b", 0, 0.554, 0.5], ["O", "4c", 0.0604, 0.8281, 0.2259], ["O", "4c", 0.0769, 0.0466, 0.5423], ["O", "4c", 0.1174, 0.4711, 0.9909], ["O", "4c", 0.1251, 0.6988, 0.5263], ["O", "4c", 0.1395, 0.3082, 0.3037], ["N", "4c", 0.1123, 0.8015, 0.4244], ["N", "4c", 0.1572, 0.404, 0.1733], ["H", "4c", 0.0391, 0.6057, 0.5028], ["H", "4c", 0.0388, 0.2107, 0.5058], ["H", "4c", 0.1717, 0.1743, 0.8698], ["H", "4c", 0.2076, 0.6124, 0.0043], ["H", "4c", 0.2415, 0.7676, 0.5604]], "relaxed_in": "r²SCAN+rVV10", "starting_structure": "a measured one from the Crystallography Open Database"}, "ground_state": {"method": "r²SCAN+rVV10", "program": "dft", "energy_above_hull_meV_per_atom": 485, "magnetic_order": "none"}, "notes_on_the_results": {"notes": ["Where the asymmetry is near 1, Vzz's sign and axis say little."]}, "run_times": {"this_property": ["r²SCAN+rVV10 single point with electric field gradients (40 atoms, 112 k-points): 20 s on 16 vCPUs (AMD EPYC)."]}}